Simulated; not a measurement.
{"formula": "C22H28K2O14", "space_group": "P-1", "property": "refractive index and optical absorption", "method": {"name": "r²SCAN+rVV10 by independent particles, moved to HSE06's gap, without excitons, local fields, phonons or spin–orbit coupling", "program": "dft", "known_error": "In our tests on 54 crystals with direct gaps over 1.2 eV, it missed the refractive index measured below the gap by 3% on average, while Abbe numbers were about a quarter too high, and absorption near the edge was often only half the measured."}, "notes": ["Local fields would lower the index and the absorption most for light polarised perpendicular to its layers. In our tests on four layered semiconductors, that index less the one within the layers was 0.2 to 0.6 too high, so a large birefringence may be half the real one, and a small one many times too small or of the wrong sign.", "The onsets share the error of HSE06's gap. In our tests on 150 semiconductors to which it gave 1 to 4 eV, HSE06 missed the measured gap by 0.3 eV on average, and was up to about 1 eV too narrow in ionic ones.", "Coordinates of k are in the reciprocal axes of the conventional cell.", "The remaining notes are on the crystal's structure and ground state.", "The gap in r²SCAN+rVV10 is typically 20 to 30% too narrow, by our tests."], "structure": {"cell": {"a": 5.901, "b": 8.394, "c": 13.225, "alpha": 105.56, "beta": 98.17, "gamma": 93.51}, "sites": [["K", "2i", 0.2108, 0.0545, 0.4113], ["H", "2i", 0.0295, 0.3341, 0.1693], ["H", "2i", 0.0686, 0.4504, 0.3843], ["H", "2i", 0.2018, 0.2623, 0.6386], ["H", "2i", 0.2364, 0.4525, 0.5493], ["H", "2i", 0.2167, 0.1894, 0.0652], ["H", "2i", 0.2858, 0.8386, 0.2036], ["H", "2i", 0.2943, 0.1065, 0.6702], ["H", "2i", 0.3017, 0.3792, 0.3526], ["H", "2i", 0.308, 0.6706, 0.464], ["H", "2i", 0.3544, 0.5547, 0.2174], ["H", "2i", 0.326, 0.5528, 0.6681], ["H", "2i", 0.3432, 0.8154, 0.5692], ["H", "2i", 0.3577, 0.6114, 0.9037], ["H", "2i", 0.4256, 0.3321, 0.9215], ["C", "2i", -0.0023, 0.5447, 0.8419], ["C", "2i", 0.074, 0.2288, 0.8593], ["C", "2i", 0.1465, 0.7388, 0.1795], ["C", "2i", 0.1192, 0.0566, 0.8551], ["C", "2i", 0.1845, 0.5811, 0.1874], ["C", "2i", 0.216, 0.5141, 0.8826], ["C", "2i", 0.2541, 0.3571, 0.8924], ["C", "2i", 0.3238, 0.031, 0.9275], ["C", "2i", 0.3419, 0.1069, 0.0362], ["C", "2i", 0.4851, 0.9237, 0.8904], ["C", "2i", 0.484, 0.8457, 0.7737], ["O", "2i", -0.0075, 0.9366, 0.7959], ["O", "2i", 0.1839, 0.1409, 0.6208], ["O", "2i", 0.2036, 0.4701, 0.6219], ["O", "2i", 0.2238, 0.4293, 0.4126], ["O", "2i", 0.332, 0.791, 0.4921], ["O", "2i", 0.4329, 0.9309, 0.7105], ["O", "2i", 0.4597, 0.3006, 0.2518]], "relaxed_in": "r²SCAN+rVV10", "starting_structure": "a measured one from the Crystallography Open Database"}, "values": {"refractive_index_at_long_wavelengths": 1.7, "electronic_permittivity": 2.89, "refractive_index_at_589_nm": 1.74, "refractive_index_at_589_nm_by_polarisation": {"at 35° from c": 1.6, "at 54° from a": 1.77, "at 23° from b": 1.86}, "birefringence_at_long_wavelengths": 0.225, "birefringence_at_589_nm": 0.257, "abbe_number": 21, "onset_of_direct_absorption_at_1_per_μm_eV": 3.95, "onset_above_band_gap_eV": 0.0, "onset_of_direct_absorption_at_10_per_μm_eV": 4.2, "direct_absorption_at_589_nm_per_μm": 0, "efficiency_of_an_ideal_solar_cell_0.5_μm_thick_by_direct_absorption_percent": 0.0}, "ground_state": {"method": "r²SCAN+rVV10", "program": "dft", "energy_above_hull_meV_per_atom": 125, "magnetic_order": "none"}, "notes_on_the_results": {"notes": ["Every transition is moved up by 0.95 eV, which makes the least direct gap 3.95 eV, as in HSE06. That is also its band gap.", "The transition across r²SCAN+rVV10's least direct gap, at the zone-boundary point k = (0.5, 0.5, −0.5), is weak: its Kane energy 2|p|²/m is 0.08 eV, as a mean over polarisations. The first transition at that point whose mean Kane energy is 1 eV or more lies 0.89 eV higher.", "Some polarisation reaches 1 per μm at 3.95 eV, and at 4.24 eV all of them do, a spread of 0.29 eV. The first polarisation lies at 30° from a and the last at 28° from c, 62° apart.", "Up to 11 eV, the mean ε₂, smoothed, has 5 peaks, of which the lowest in energy and the most prominent are 3.9 at 5.0 eV, 2.4 at 6.0 eV, 3.4 at 6.4 eV and 1.4 at 7.6 eV.", "The remaining notes are on the crystal's structure and ground state.", "Its volume ends 6% smaller than in the measured structure from which it began. The calculation leaves out thermal and zero-point expansion."]}, "run_times": {"this_property": ["HSE06 single point with band energies (66 atoms, 20 k-points, bands at 6 k-points): 47 s on 32 vCPUs (AMD EPYC).", "r²SCAN+rVV10 single point with independent-particle optics, 2 runs (66 atoms, 30 k-points): 40 s (1 k-point for the optics, 91 empty bands) and 9.0 min (154 empty bands) on 16 vCPUs (AMD EPYC).", "Together these used 3.0 vCPU-hours."]}}